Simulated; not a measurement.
{"formula": "Gd3MnAlS7", "space_group": "P6_3", "property": "piezoelectric response", "method": {"name": "r²SCAN, from the Berry phases and stresses of strained cells, the Born charges and the vibrations at Γ, at 0 K, with those charges from Berry phases, and with the electronic permittivity in HSE06, in its magnetic order and averaged over that order's domains", "program": "dft", "known_error": "In our tests of r²SCAN on three crystals like wurtzite, d₃₃ was 2 to 20% from the measured one, and a soft crystal's coefficients, or those whose electrons' and atoms' parts largely cancel, can be much further off; none of those tests was on a magnet."}, "notes": ["The coefficients are the independent ones of one structural domain, in Voigt's notation, with x along a and y in the plane of a and b. e is for a held strain, and d for a free crystal. Both change sign in the inverted crystal.", "The remaining notes are on the crystal's structure and ground state.", "r²SCAN can choose the wrong magnetic order, or give one to a crystal that really has none."], "caution": "Some of these results are doubtful; see the notes after them.", "structure": {"cell": {"a": 9.764, "c": 6.155}, "sites": [["Gd", "6c", 0.1512, 0.3791, 0], ["Mn", "2a", 0, 0, 0.3169], ["Al", "2b", "1/3", "2/3", 0.423], ["S", "2b", "1/3", "2/3", 0.7856], ["S", "6c", 0.1016, 0.2407, 0.582], ["S", "6c", 0.0941, 0.5732, 0.27]], "relaxed_in": "r²SCAN", "starting_structure": "a calculated one from the Materials Project"}, "values": {"largest_longitudinal_e_C_per_m2": 1.21, "largest_longitudinal_d_pC_per_N": 17.6, "largest_shear_d_pC_per_N": 17.4, "size_of_hydrostatic_d_pC_per_N": 7.7, "largest_longitudinal_g_mV_m_per_N": 103, "largest_thickness_coupling_k2_percent": 9.4, "largest_shear_thickness_coupling_k2_percent": 5.3, "largest_clamped_film_e31f_C_per_m2": 0.51, "largest_harvesting_figure_GPa": 1.8, "e_C_per_m2": {"e14": 0.01, "e15": 0.02, "e31": -0.07, "e33": -1.21}, "d_pC_per_N": {"d14": 0.2, "d15": 0.6, "d31": 4.9, "d33": -17.6}, "elastic_constants_GPa": {"C11": 112, "C12": 34.2, "C13": 45.2, "C33": 94.5, "C44": 41.3}}, "ground_state": {"method": "r²SCAN", "program": "dft", "energy_above_hull_meV_per_atom": 2, "magnetic_order": "antiferromagnetic"}, "notes_on_the_results": {"notes": ["Those differ slightly, which adds to the error of any difference between the runs, and can by itself fail a check.", "Perturbation theory here doesn't take r²SCAN with spin, so the electronic permittivity, on which k² and g rest in part, is HSE06's. The field's k-mesh was a little too coarse. So HSE06's response is corrected by half of the change that PBEsol+U shows from that mesh to a converged one, since HSE06's electronic permittivity changed by about that share in our tests. Uncorrected, the mean electronic permittivity is 6.24. In our tests HSE06's electronic permittivity was 5% below the measured one in MnO, and 7 to 25% below PBEsol+U's in four oxides.", "The longitudinal e is largest in size along c, at −1.21 C/m². Of that, −0.09 comes from the electrons with the atoms held, and −1.12 from the atoms' shifts, to which the vibration at 176 cm⁻¹ (59% S, 26% Gd and 15% Mn, by kinetic energy) gives −0.82.", "A plate's most nearly longitudinal thickness vibration has a coupling k² of up to 9.4%, with the plate's normal along c. Along it, the static permittivity with the cell held is 16.9, and the stiffness against stretching is 94 GPa. A shear thickness vibration's k² is up to 5.3%, with the normal along any direction 33° from c. Its motion is along (x, y, z) = (0.79, 0.00, −0.61) if the normal lies between x and z, with an e of 0.50 C/m² in size and a stiffness at zero field of 30.1 GPa. The static permittivity along that normal is 16.7.", "In a film that its substrate holds in the plane, the transverse coefficient e₃₁,f, which is the charge on its faces for a stretch in the plane, is up to 0.51 C/m² in size, with the film's normal along any direction 57° from c. With that normal, e₃₁,f is −0.51 C/m² for a stretch along (x, y, z) = (−0.55, −0.01, 0.84) if the normal lies between x and z, against +0.07 for one across that. Of the −0.51, −0.05 comes from the electrons with the atoms held, and −0.46 from the atoms' shifts, to which the vibration at 176 cm⁻¹ (59% S, 26% Gd and 15% Mn, by kinetic energy) gives −0.33. The harvesting figure e₃₁,f²/ε is up to 1.8 GPa, with the normal along any direction 57° from c, where the film's relative permittivity is 16.7.", "In size, the largest longitudinal d is 17.6 pC/N, along c. The largest voltage coefficient g of a plate with electrodes on its faces, which is d over the free crystal's permittivity, both along its normal, is 103 mV m/N, along c. The largest shear coefficient of any cut is 17.4 pC/N in size, with the field along any direction 35° from c, and the shear in a plane that contains the field. The hydrostatic coefficient, which is the polarisation that an equal pressure on all sides gives, is 7.7 pC/N in size. For a field along the polar axis, in whichever sense gives the larger result, the least of the three principal strain coefficients is −5.0 pC/N.", "For comparison, the crystal was relaxed again and calculated wholly in PBEsol, with a U of 3.9 eV on Mn. Its volume there is 3.8% smaller. Its gap on the k-mesh is then 1.39 eV. That gives a largest longitudinal e of 1.34 C/m² and d of 25.8 pC/N. That relaxation, and any run in PBEsol with phonons or Berry phases, count in this record's times, but not in its values.", "The remaining notes are on the crystal's structure and ground state.", "Without a U, the gap in r²SCAN of a compound with moments on an open d shell can be several times too narrow."]}, "run_times": {"this_property": ["r²SCAN finite-difference Γ-point phonons with their ground state (48 atoms, 18 k-points, spin-polarised): 1.8 h on 16 vCPUs (Intel Xeon).", "r²SCAN single point with Berry-phase polarisation, 82 runs (48 atoms, spin-polarised): from 62 s to 4.4 min (both of those: 30 k-points) on 16 vCPUs, summing to 2.9 h.", "HSE06 single point (48 atoms, 6 k-points, spin-polarised): 5.2 min on 16 vCPUs (Intel Xeon).", "HSE06 DFPT permittivity and Born charges with their ground state (48 atoms, 6 k-points, spin-polarised): 2.3 h on 32 vCPUs (Intel Xeon).", "PBEsol+U single point, 3 runs (48 atoms, spin-polarised): from 20 s (12 k-points) to 84 s (40 k-points) on 16 vCPUs, summing to 2.5 min.", "PBEsol+U single point with band energies, 6 runs (48 atoms, 40 k-points, spin-polarised): from 79 s (bands at 18 k-points) to 6.0 min (bands at 45 k-points) on 16 vCPUs, summing to 21 min.", "PBEsol+U DFPT permittivity and Born charges with their ground state (48 atoms, 6 k-points, spin-polarised): 13 min on 16 vCPUs (AMD EPYC).", "PBEsol+U DFPT permittivity and Born charges with their ground state (48 atoms, 30 k-points, further k-points of its own for the field's response, spin-polarised): 7.2 min on 16 vCPUs (Intel Xeon).", "PBEsol+U relaxation (48 atoms, 12 k-points, spin-polarised, 7 steps): 47 s on 16 vCPUs (AMD EPYC).", "PBEsol+U DFPT Γ-point phonons, permittivity and Born charges with their ground state (48 atoms, 30 k-points, further k-points of its own for the field's response, spin-polarised): 53 min on 16 vCPUs (Intel Xeon).", "PBEsol+U single point with Berry-phase polarisation, 9 runs (48 atoms, 48 k-points, spin-polarised): 58 s to 2.5 min each on 16 vCPUs, summing to 15 min.", "Together these used 181 vCPU-hours."]}}